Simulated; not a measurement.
{"formula": "BaAu11Ga", "space_group": "C2/m", "property": "orbital make-up of the electronic states", "method": {"name": "r²SCAN, with Löwdin's projections of the states", "program": "our DFT code", "known_error": "In our tests on 61 crystals, our DFT code and VASP agreed within 0.05 eV on a centre and 1 point on a share nine times in ten, but another choice of orbitals often changes a share by 10 to 60% of itself, and typically moves a centre by 0.1 eV, or by 0.3 for an early metal's d and 0.7 for a metal's p."}, "notes": ["Our DFT code projects the states on free atoms' orbitals, made orthogonal by Löwdin's method, and our own script averages over energy, so counts and shares are approximate.", "A shell's centre is the mean energy of the middle 80% of its filled states, over all its element's atoms, and its marks are the means around their 10% and 90% points. Its count includes its share of the bonds, so a formally empty shell has one too.", "Energies are from the Fermi level, and states are counted down to −12 eV, or −17 for Ba 5p, Ga 4s and Ga 4p. A shell may have gaps between its marks, so its centre is a mean and needn't be a level. Weight in a distant band can pull a mark far out, and the centre too.", "Densities of states are of both spins, and are converged to about 5%, except beside narrow peaks and in dips. Those at the Fermi level are averaged over about 0.1 eV, so beside a steep edge they take in its tail.", "The empty d shell of Ba is projected on for the shares, and not for the counts.", "The d shell of Ba is wide enough to take in part of the neighbours' states, so its weight at the Fermi level can be too high.", "These states are calculated without spin–orbit coupling, which would split Au 5d and Ba 5p."], "caution": "Some of these results are doubtful; see the notes after them.", "structure": {"cell": {"a": 5.52, "b": 13.113, "c": 7.301, "beta": 105.01}, "sites": [["Ba", "2a", 0, 0, 0], ["Au", "2c", 0, 0, 0.5], ["Au", "4e", 0.25, 0.25, 0], ["Au", "8j", 0.0712, 0.3914, 0.23], ["Au", "8j", 0.1251, 0.1826, 0.3489], ["Ga", "2d", 0, 0.5, 0.5]], "relaxed_in": "r²SCAN", "starting_structure": "a calculated one from the Alexandria database"}, "values": {"filled_shells": {"Ba 5p": {"electrons_per_atom": 6.0, "centre_eV": -13.53, "lower_mark_eV": -13.6, "upper_mark_eV": -12.8}, "Au 5d": {"electrons_per_atom": 9.8, "centre_eV": -4.39, "lower_mark_eV": -6.2, "upper_mark_eV": -2.6}, "Ga 4s": {"electrons_per_atom": 1.4, "centre_eV": -7.1, "lower_mark_eV": -9.4, "upper_mark_eV": -1.3}, "Ga 4p": {"electrons_per_atom": 2.6, "centre_eV": -4.08, "lower_mark_eV": -7.3, "upper_mark_eV": -0.5}}, "states_at_the_fermi_level_per_eV_per_atom": 0.26, "mean_states_per_eV_per_atom_in_ranges_from_the_fermi_level": {"−1.5 to 0 eV": 0.28, "−0.3 to 0 eV": 0.28, "0 to 0.3 eV": 0.25, "0 to 1.5 eV": 0.31}, "shares_at_the_fermi_level_percent": {"Au 5d": 23, "Ga 4p": 12, "Ba 5d": 10, "Ga 4s": 3, "the rest": 52}, "states_at_the_fermi_level_per_eV_per_atom_of_its_element": {"Ba 5d": 0.33, "Au 5d": 0.072, "Ga 4s": 0.086, "Ga 4p": 0.42}}, "ground_state": {"method": "r²SCAN", "program": "our DFT code", "energy_above_hull_meV_per_atom": 19, "magnetic_order": "none"}, "notes_on_the_results": {"notes": ["Within 1.5 eV of the Fermi level the density of states, per eV and atom and averaged over about 0.1 eV, is highest (0.37) at +1.35 eV. Within 1.5 eV of the Fermi level it is lowest (0.24) at +0.25 eV.", "The rest of the states lies in shells that aren't named, such as most elements' outer s, or in no orbital, as between the atoms. At the Fermi level it is so large that the named shells are a poor description. Most metals' empty p shells aren't projected on, so their neighbours' counts and shares take in part of that weight."]}, "run_times": {"this_property": ["Our DFT code, r²SCAN single point with density of states, 2 runs (13 atoms, 245 k-points, 1,690-point k-mesh for the density of states): 83 to 92 s each on 16 vCPUs (AMD EPYC).", "Of these, the runs added for the analysis of the shells (methods run: r²SCAN) used 22 vCPU-minutes.", "Of these, the runs added for the analysis of the Fermi level (methods run: r²SCAN) used 25 vCPU-minutes.", "A calculation may also rest on runs that weren't added for it."]}}